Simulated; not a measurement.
{"formula": "Ba3Lu4O9", "space_group": "R3", "property": "surface energy and band edges", "of": {"face": "(0 0 0 1)", "terminations": ["Lu, with BaO3 at 1.30 Å beneath it as cut", "Ba, with 3 O at 0.66 Å beneath it as cut"]}, "method": {"name": "r²SCAN on a slab", "program": "dft"}, "notes": ["The slab's two sides differ, so its energy and stress are their means, and any pair of numbers is in the order of the terminations.", "The slab is bare and stoichiometric. A learned potential (PET-OMat) chose its cut.", "The remaining notes are on the crystal's structure and ground state.", "The gap in r²SCAN is typically 20 to 30% too narrow, by our tests."], "caution": "Some of these results are doubtful; see the notes after them.", "structure": {"cell": {"a": 5.999, "c": 24.866}, "sites": [["Ba", "3a", 0, 0, 0], ["Ba", "3a", 0, 0, 0.1617], ["Ba", "3a", 0, 0, 0.5829], ["Lu", "3a", 0, 0, 0.2987], ["Lu", "3a", 0, 0, 0.4234], ["Lu", "3a", 0, 0, 0.7373], ["Lu", "3a", 0, 0, 0.8623], ["O", "9b", 0.0009, 0.5413, 0.5808], ["O", "9b", 0.0137, 0.4429, 0.0247], ["O", "9b", 0.1133, 0.7645, 0.4684]], "relaxed_in": "r²SCAN", "starting_structure": "a calculated one from the Materials Project", "slab": {"atoms": 48, "thickness_A": 24.9, "surface_cell": {"a": 6.0, "b": 6.0, "gamma": 120.0}}}, "values": {"mean_surface_energy_J_per_m2": null, "ionisation_energy_eV": null, "electron_affinity_eV": null}, "ground_state": {"method": "r²SCAN", "program": "dft", "energy_above_hull_meV_per_atom": 0, "magnetic_order": "none"}, "notes_on_the_results": {"notes": ["As cut, the slab has an electric field inside, from a polar cut or from charge that passes between its sides, and it wasn't relaxed. Another termination of this face needn't have one. Such a field tilts a slab's levels, and makes its energy depend on its thickness. So its figures are unreliable, and none is given as a value.", "The cut breaks 9.6 Ba–O (2.76 Å) and 9.6 Lu–O (2.27 Å) bonds per nm², besides 9.6 Ba–O (3.39 Å) contacts, for the two new faces together."], "on_the_method": {"known_error": "None applies, since it gives no value."}}, "run_times": {"this_property": ["The learned potential PET-OMat, screening and relaxations of candidate slabs, 5 runs (at most 128 atoms): from 80 s (1 face) to 10 min (14 faces) on 16 vCPUs (AMD EPYC), summing to 20 min.", "r²SCAN single point, 26 runs: from 28 s (32 atoms, 28 k-points) to 42 min (80 atoms, 50 k-points, cell with vacuum) on 16 vCPUs, summing to 2.1 h.", "r²SCAN single point, 6 runs: from 15 s (16 atoms, 48 k-points) to 76 s (32 atoms, 6 k-points, cell with vacuum) on 4 vCPUs (AMD EPYC), summing to 2.9 min.", "r²SCAN single point (160 atoms, 25 k-points, cell with vacuum): 38 min on 32 vCPUs (AMD EPYC).", "r²SCAN relaxation in a fixed cell, 8 runs (cell with vacuum): from 2.2 min (32 atoms, 6 k-points, 6 steps) to 2.4 h (160 atoms, 4 k-points, 9 steps) on 16 vCPUs, summing to 3.8 h.", "r²SCAN single point with band energies, 4 runs (cell with vacuum): from 3.6 min (48 atoms, 12 k-points, bands at 29 k-points) to 43 min (160 atoms, 4 k-points, bands at 14 k-points) on 16 vCPUs (AMD EPYC), summing to 71 min.", "r²SCAN single point with band energies, 2 runs (16 atoms, bands at 1 k-point): 6 s (25 k-points) and 21 s (32 k-points) on 4 vCPUs (AMD EPYC).", "HSE06 single point with band energies (16 atoms, 25 k-points, bands at 2 k-points): 92 s on 16 vCPUs (Intel Xeon).", "HSE06 single point, 3 runs (6 k-points, cell with vacuum): from 12 min (32 atoms) to 39 min (48 atoms) on 16 vCPUs (AMD EPYC), summing to 71 min.", "Together these used 159 vCPU-hours.", "These runs were for 9 cuts of its faces together."]}}